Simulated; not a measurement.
{"step": "Ru(Me-amd)2(CO)* → Ru(Me-amd)(CO)* + Me-amd*", "abbreviations": {"Me-amd": "N,N'-dimethylacetamidinate, C4H9N2"}, "face": "Ru(10-15)", "about": "Part of a network of reactions for the thermal atomic layer deposition of Ru on itself. The slab was cut from the crystal at rev-vdW-DF2's lattice (a = 2.711, c = 4.276 Å), and is 7.2 Å thick, with its lowest 50% of atoms held. It has narrow (0001) terraces, between steps of both close-packed sorts. In rev-vdW-DF2's tests of this slab with Cl, CO and an adatom, a finer k-mesh than the energies' moved an energy of adsorption by up to 0.01 eV (0.6%), a wider cell (where the site was the same) by 0.01 eV (0.6%), and more held layers by 0.13 eV (7.0%), where the percentages are of those energies' mean size.", "method": "Plane-wave PAW DFT in our DFT code. rev-vdW-DF2 made the structures and vibrations, from starts that learned potentials proposed, and r²SCAN+rVV10, optB88-vdW and RPBE are single points on those structures. optB88-vdW is close kin to rev-vdW-DF2, so their agreement shows little, and RPBE has no dispersion, so it binds large fragments too weakly. A star marks what is adsorbed. Each fragment is alone in its cell on a clean face, where a film that grows is crowded and rough. Energies are electronic, with no zero-point energy unless they say so. The slab is Ru100, with its lowest 50 atoms held, in a cell of 1.69 nm² by 25 Å, with a dipole correction. Its k-mesh is 2×2 shifted for structures and 2×2 shifted for energies, which are extrapolated from a Gaussian smearing of 0.2 eV. Each energy had a search for lower electronic states. rev-vdW-DF2's also tested for a magnet, and the other methods have spin only where it found one. Wavenumbers are with the slab held still, so by the reduced mass the stretch of a bond to one of its atoms is too low, by up to about half where that atom is much the lighter. Reactants and products are each at their lowest found, and apart, from runs that aren't among those timed here. Atoms count as bonded within 1.22 times the sum of their covalent radii plus 0.1 Å, and hollows of different stacking aren't told apart.", "search": "The learned potential PET-MAD began 32 scans, and refined the lowest, which it also tried at 24 other places. Another learned potential climbed from 32 copies of the lowest tops. DFT tried 3 of the lowest paths, and a lower one may exist. Moves between sites and conformers are taken to be faster than the step. One calculator jumped between all these structures, which is the likely cause of any warning on its trajectory's energy.", "known_errors": ["Against 15 barriers of small molecules on Ru, Rh, Ir and NiAl, derived from measurements (three are those of functionals that match molecular beams, one of them RPBE), the mean absolute error was 0.41 eV (46% of the mean size) in rev-vdW-DF2, 0.50 (55%) in r²SCAN+rVV10, 0.35 (39%) in optB88-vdW and 0.16 (18%) in RPBE. On average rev-vdW-DF2 put the 7 from the gas 0.56 eV (77%) too low, the 5 splittings on the surface 0.29 eV (31%) too low and the 3 recombinations 0.28 eV (22%) too high. In rev-vdW-DF2, 29 differences between them of over 0.2 eV (0.87 on average) were 58% off, and 86% had the right sign. So rev-vdW-DF2 missed our pass mark (0.2 eV and 25%, with differences under 50% off and 85% right in sign). RPBE met it. Trends between faces are barely tested. No measured case had a halogen, a precursor or a large ligand, or was on Mo or a silicide.", "In all 26 whole reactions that were checked against tabulated enthalpies (of metal halides, carbonyls and RuO₄), all four methods put the way from the gaseous precursor to the film too far uphill, by a mean 1.6 to 1.9 eV a molecule (47% to 57% of the mean size). Their spread doesn't show this error, and how it's shared among the steps is unknown.", "A random 162 steps were searched again on PET-MAD alone, about three times as hard and from another seed. In rev-vdW-DF2 its top was over 0.1 eV lower (about 14% of a typical barrier) in 24, and that much higher in 11. Only 10 of the lower ones were converged saddles that lead to the products, and those were at most 0.5 eV lower.", "As a test of the program alone, VASP made r²SCAN+rVV10 single points on the same structures for 1099 steps of smaller fragments without spin. Its barriers differed from our DFT code's by a mean 0.004 eV (0.6% of their mean size), and by at most 0.03."], "outcome": "The top is a saddle that was converged on DFT's forces, with a negative curvature along its mode. DFT relaxations from its two sides gave the structures before and after it. Those could stop at 0.05 eV/Å, so either may be a shelf and no true minimum.", "top_above_the_reactants_eV": {"rev-vdW-DF2": 0.02, "r²SCAN+rVV10": 0.02, "optB88-vdW": 0.01, "RPBE": -0.1, "range": "0.12 eV, of values near zero (0.01 eV without RPBE)"}, "reaction_energy_eV": {"rev-vdW-DF2": -0.66, "r²SCAN+rVV10": -0.75, "optB88-vdW": -0.59, "RPBE": -1.09, "range": "0.50 eV, 65% of their mean size (0.16 eV without RPBE)", "signs": "agree"}, "rates": {"about": "By transition-state theory, at kT/h over the highest in free energy of the top and the two sides, with no tunnelling, diffusion or count of equivalent paths. Where two fragments meet, a constant is per site, and is to be multiplied by both coverages. The adsorbate's atoms vibrate harmonically on a rigid slab, with imaginary modes and those under 50 cm⁻¹ raised to that, which understates the entropy of what is loosely bound.", "°C": [200, 300, 400], "forward": {"rev-vdW-DF2_zero_point_change_to_the_top_eV": 0.0, "rev-vdW-DF2_prefactor_over_the_top_at_300_°C_per_s": "4.7e+12", "log10_rate_constant_per_s": {"rev-vdW-DF2": [12.5, 12.5, 12.6], "r²SCAN+rVV10": [12.4, 12.5, 12.5], "optB88-vdW": [12.6, 12.7, 12.7], "RPBE": [13.0, 13.1, 13.1], "range": [0.6, 0.6, 0.6], "range_without_RPBE": [0.2, 0.2, 0.2]}}, "backward": {"rev-vdW-DF2_zero_point_change_to_the_top_eV": 0.01, "rev-vdW-DF2_prefactor_over_the_top_at_300_°C_per_s": "4.1e+11", "log10_rate_constant_per_s": {"rev-vdW-DF2": [4.3, 5.6, 6.5], "r²SCAN+rVV10": [3.2, 4.7, 5.7], "optB88-vdW": [5.2, 6.3, 7.1], "RPBE": [0.1, 2.3, 3.8], "range": [5.1, 4.0, 3.3], "range_without_RPBE": [2.0, 1.6, 1.4]}}}, "in_rev-vdW-DF2": {"apart": {"Ru(Me-amd)2(CO)*": "Ru to 5 Ru; N to 2 Ru; N to 1 Ru (×2); C to 1 Ru", "Ru(Me-amd)(CO)*": "Ru to 5 Ru; N to 1 Ru (×2); C to 1 Ru", "Me-amd*": "N to 1 Ru (×2)"}, "along_the_path": {"before": {"eV_against_the_top_on_the_structures_mesh": -0.01, "parting_Ru1–N21_Å": 2.33, "bonded": "Ru to 5 Ru; N to 2 Ru; N to 1 Ru (×2); C to 1 Ru"}, "top": {"eV_against_the_top_on_the_structures_mesh": 0.0, "parting_Ru1–N21_Å": 2.61, "bonded": "Ru to 5 Ru; N to 2 Ru; N to 1 Ru (×2); C to 1 Ru"}, "after": {"eV_against_the_top_on_the_structures_mesh": -0.02, "parting_Ru1–N21_Å": 3.07, "bonded": "Ru to 5 Ru; N to 2 Ru; N to 1 Ru (×2); C to 1 Ru"}}, "at_the_top": {"bonds_to_the_slab_Å": {"Ru1–Ru(s)": [2.52, 2.64, 2.66, 2.66, 2.69], "N6–Ru(s)": [2.11, 2.19], "N21–Ru(s)": [2.07], "N27–Ru(s)": [2.08], "C32–Ru(s)": [2.06]}, "own_bonds_Å": {"C2–N6": 1.48, "N6–C7": 1.41, "C7–C8": 1.51, "Ru1–N12": 2.19, "C7–N12": 1.31, "N12–C13": 1.47, "C17–N21": 1.48, "N21–C22": 1.36, "C22–C23": 1.51, "C22–N27": 1.33, "N27–C28": 1.47, "Ru1–C32": 2.01, "C32–O33": 1.2}, "bader_charge_e": -0.84, "bader_charges_e": {"Ru1": 0.4, "C2": 0.3, "N6": -1.03, "C7": 0.95, "C8": 0.01, "N12": -1.09, "C13": 0.3, "C17": 0.32, "N21": -1.06, "C22": 1.0, "C23": 0.01, "N27": -1.09, "C28": 0.31, "C32": 0.63, "O33": -1.14}, "work_function_eV": {"clean": 4.87, "with_it": 3.79}, "d_band_centre_of_the_bonded_atoms_when_clean_eV": -1.41, "largest_move_of_a_slab_atom_Å": 0.13, "wavenumbers_cm-1": "33i 57 63 76 81 84 108 109 114 125 139 142 147 157 171 177 184 190 204 210 229 230 247 249 262 309 331 358 359 380 388 395 401 437 522 538 551 556 622 634 794 813 940 957 985 995 1010 1012 1061 1066 1074 1081 1085 1092 1100 1109 1128 1130 1246 1320 1344 1345 1369 1377 1390 1395 1397 1404 1407 1418 1419 1422 1426 1432 1434 1442 1448 1465 1468 1516 1648 2858 2879 2905 2908 2921 2935 2946 2967 2968 2969 2996 3004 3006 3012 3035 3036 3052 3064", "structure_Å": "Ru1 0.00 0.00 0.66; C2 4.12 -0.91 2.53; H3 4.87 -0.34 1.96; H4 4.61 -1.79 2.97; H5 3.73 -0.27 3.34; N6 3.02 -1.28 1.60; C7 1.95 -1.92 2.25; C8 2.28 -3.15 3.06; H9 3.31 -3.46 2.86; H10 1.62 -3.98 2.76; H11 2.16 -2.99 4.14; N12 0.73 -1.45 2.13; C13 -0.32 -2.16 2.87; H14 0.06 -2.68 3.75; H15 -1.08 -1.44 3.20; H16 -0.82 -2.89 2.20; C17 1.67 1.75 2.93; H18 2.59 1.49 2.39; H19 1.34 0.86 3.49; H20 1.89 2.57 3.63; N21 0.68 2.18 1.92; C22 -0.37 2.92 2.40; C23 -0.97 2.56 3.73; H24 -0.55 1.63 4.12; H25 -0.82 3.36 4.48; H26 -2.05 2.41 3.62; N27 -0.85 3.93 1.69; C28 -2.05 4.60 2.20; H29 -2.94 3.95 2.15; H30 -2.27 5.48 1.57; H31 -1.90 4.95 3.24; C32 -1.92 -0.17 1.23; O33 -2.63 0.08 2.16; Ru(s) -0.78 1.26 -1.52; Ru(s) 0.54 -1.21 -1.48; Ru(s) -2.07 -1.03 -0.64; Ru(s) 1.18 2.26 -0.08; Ru(s) 2.56 -0.15 -0.12; Ru(s) 3.76 -2.43 -0.12; Ru(s) -0.05 4.63 -0.09"}}, "notes": ["Whatever has over nine atoms other than H is in a wider cell than the rest. Each energy is taken against its own cell's clean slab.", "In RPBE the top lies below the reactants or the products, so the barrier is only the rise to the higher of those."], "run_times": ["a search for a fragment's poses with the learned potential PET-MAD (133 atoms): 1,990 s on 16 vCPUs (AMD EPYC).", "a search for a step's saddles with the learned potential PET-MAD (133 atoms): 3,540 s on 16 vCPUs (Intel Xeon).", "rev-vdW-DF2 search for a saddle and its ends in our DFT code, with the learned potential PET-MAD choosing the steps, 2 runs (133 atoms): 1,081 to 3,385 s each on 16 vCPUs (AMD EPYC, Intel Xeon).", "rev-vdW-DF2 relaxation of a slab in our DFT code (100 atoms): 60 s on 16 vCPUs (AMD EPYC).", "rev-vdW-DF2 single point on a slab in our DFT code, with a search for lower electronic states, 3 runs (100 to 133 atoms): 44 to 722 s each on 16 vCPUs (AMD EPYC).", "r²SCAN+rVV10 single point on a slab in our DFT code, with a search for lower electronic states, 2 runs (100 to 133 atoms): 226 to 882 s each on 16 vCPUs (AMD EPYC, Intel Xeon).", "optB88-vdW single point on a slab in our DFT code, with a search for lower electronic states, 2 runs (100 to 133 atoms): 54 to 97 s each on 16 vCPUs (AMD EPYC).", "RPBE single point on a slab in our DFT code, with a search for lower electronic states, 2 runs (100 to 133 atoms): 57 to 59 s each on 16 vCPUs (AMD EPYC, Intel Xeon).", "searches for saddles and their ends with a learned potential, and not DFT (133 atoms): 59 s on one shared H100.", "rev-vdW-DF2 force constants of an adsorbate by finite differences in our DFT code, 6 runs (133 atoms): 1,355 to 4,096 s each on 16 vCPUs (AMD EPYC, Intel Xeon)."]}